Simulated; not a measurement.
{"formula": "YNiAl2", "space_group": "Cmmm", "property": "orbital make-up of the electronic states", "method": {"name": "r²SCAN, with Löwdin's projections of the states", "program": "our DFT code", "known_error": "In our tests on 61 crystals, our DFT code and VASP agreed within 0.05 eV on a centre and 1 point on a share nine times in ten, but another choice of orbitals often changes a share by 10 to 60% of itself, and typically moves a centre by 0.1 eV, or by 0.3 for an early metal's d and 0.7 for a metal's p."}, "notes": ["Our DFT code projects the states on free atoms' orbitals, made orthogonal by Löwdin's method, and our own script averages over energy, so counts and shares are approximate.", "A shell's centre is the mean energy of the middle 80% of its filled states, over all its element's atoms, and its marks are the means around their 10% and 90% points. Its count includes its share of the bonds, so a formally empty shell has one too.", "Energies are from the Fermi level, and states are counted down to −12 eV, or −17 for Y 4d and Al 3p. A shell may have gaps between its marks, so its centre is a mean and needn't be a level. Weight in a distant band can pull a mark far out, and the centre too.", "Densities of states are of both spins, and are converged to about 5%, except beside narrow peaks and in dips. Those at the Fermi level are averaged over about 0.1 eV, so beside a steep edge they take in its tail.", "The rest of the states lies in shells that aren't named, such as most elements' outer s, or in no orbital, as between the atoms. Most metals' empty p shells aren't projected on, so their neighbours' counts and shares take in part of that weight.", "The d shell of Y is wide enough to take in part of the neighbours' states, so its weight in the filled states and at the Fermi level can be too high."], "values": {"filled_shells": {"Y 4d": {"electrons_per_atom": 2.1, "centre_eV": -2.06, "lower_mark_eV": -5.4, "upper_mark_eV": -0.3}, "Ni 3d": {"electrons_per_atom": 8.9, "centre_eV": -2.07, "lower_mark_eV": -3.2, "upper_mark_eV": -1.1}, "Al 3p": {"electrons_per_atom": 2.4, "centre_eV": -2.63, "lower_mark_eV": -6.2, "upper_mark_eV": -0.5}}, "states_at_the_fermi_level_per_eV_per_atom": 0.6, "mean_states_per_eV_per_atom_in_ranges_from_the_fermi_level": {"−1.5 to 0 eV": 0.71, "−0.3 to 0 eV": 0.61, "0 to 0.3 eV": 0.52, "0 to 1.5 eV": 0.44}, "shares_at_the_fermi_level_percent": {"Y 4d": 37, "Al 3p": 36, "Ni 3d": 20, "the rest": 7}, "states_at_the_fermi_level_per_eV_per_atom_of_its_element": {"Y 4d": 0.88, "Ni 3d": 0.48, "Al 3p": 0.43}}, "structure": {"cell": {"a": 4.176, "b": 17.599, "c": 4.002}, "sites": [["Y", "4i", 0, 0.3586, 0], ["Ni", "4j", 0, 0.0739, 0.5], ["Al", "2a", 0, 0, 0], ["Al", "2c", 0.5, 0, 0.5], ["Al", "4j", 0, 0.2078, 0.5]], "relaxed_in": "r²SCAN", "starting_structure": "a calculated one from the Open Quantum Materials Database"}, "ground_state": {"method": "r²SCAN", "program": "our DFT code", "energy_above_hull_meV_per_atom": 77, "magnetic_order": "none"}, "notes_on_the_results": {"notes": ["Within 1.5 eV of the Fermi level the density of states, per eV and atom and averaged over about 0.1 eV, is highest (1.02) at the lower end of that range. Within 1.5 eV of the Fermi level it is lowest (0.22) at the upper end of that range.", "The remaining notes are on the crystal's structure and ground state.", "The crystal lies 77 meV per atom above another structure of this formula, one from the Materials Project in space group Cmcm."]}, "run_times": {"this_property": ["Our DFT code, r²SCAN single point with density of states (8 atoms, 9×9×9 k-mesh, 16×16×16 k-mesh for the density of states): 49 s on 16 vCPUs (Intel Xeon)."]}}